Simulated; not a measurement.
{"formula": "Na2CaHgSb2", "space_group": "Pmc2_1", "property": "band gap", "method": {"name": "HSE06, without phonons or spin–orbit coupling, but for the values that name the coupling", "program": "dft", "known_error": "In our tests on 27 semiconductors to which it gave under 1 eV, HSE06 missed the measured gap by 0.2 eV on average."}, "notes": ["The change that spin–orbit coupling makes to the gap is from HSE06 made self-consistent with it.", "In our tests on 16 gaps under 4 eV, HSE06 with the coupling was 0.2 eV narrower than measured on average, and it can be 1 eV narrower in an ionic crystal.", "Coordinates of k are in the reciprocal axes of the conventional cell.", "The remaining notes are on the crystal's structure and ground state.", "The ground state's two gaps alone don't show whether spin–orbit coupling has inverted the bands."], "caution": "Some of these results are doubtful; see the notes after them.", "structure": {"cell": {"a": 4.638, "b": 9.068, "c": 7.805}, "sites": [["Na", "2a", 0, 0.1727, 0], ["Na", "2b", 0.5, 0.076, 0.3187], ["Ca", "2a", 0, 0.4454, 0.378], ["Hg", "2b", 0.5, 0.3083, 0.7218], ["Sb", "2a", 0, 0.1544, 0.602], ["Sb", "2b", 0.5, 0.3802, 0.0962]], "relaxed_in": "r²SCAN+rVV10", "starting_structure": "a calculated one from the Alexandria database"}, "values": {"band_gap_eV": 0.42, "gap_type": "indirect", "valence_top_at": "zone-boundary point k = (0, 0.5, 0)", "conduction_bottom_at": "Γ", "least_direct_gap_eV": 0.46, "least_direct_gap_at": "Γ", "band_gap_with_spin_orbit_eV": 0.28, "gap_type_with_spin_orbit": "direct, or nearly so", "least_direct_gap_with_spin_orbit_eV": 0.28}, "ground_state": {"method": "r²SCAN+rVV10", "program": "dft", "energy_above_hull_meV_per_atom": 0, "band_gap_eV": 0.26, "band_gap_with_spin_orbit_eV": 0.16, "magnetic_order": "none"}, "notes_on_the_results": {"notes": ["In so narrow a gap the coupling may have inverted the bands, which this calculation doesn't check."]}, "run_times": {"this_property": ["HSE06 single point with band energies, 6 runs (12 atoms): from 21 s (54 k-points, bands at 5 k-points) to 68 s (45 k-points, bands at 7 k-points) on 16 vCPUs, summing to 3.8 min.", "HSE06+SOC single point with band energies, 5 runs (12 atoms, 45 k-points): from 4.0 min (bands at 1 k-point) to 7.6 min (bands at 12 k-points) on 32 vCPUs (Intel Xeon), summing to 30 min.", "Together these used 17 vCPU-hours."]}}